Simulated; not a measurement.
{"material": "amorphous Ge₃₈As₂₈Se₃₄", "family": "selector and phase-change alloys", "design": {"base": "Ge", "second": "Se", "second_percent": 34, "third": "As", "third_percent": 28, "fourth": null, "fourth_percent": 0}, "nominal_atomic_percent": {"As": 28.0, "Ge": 38.0, "Se": 34.0}, "method": "One cell of this glass, which learned potentials quenched from the melt and DFT then relaxed. One cell's values scatter about the glass's. The melts were cooled under a load, which was chosen to bring six trial glasses near their measured densities. So fast a quench leaves more disorder than a real glass has, and the composition may really crystallise or unmix. VASP then calculated the cells in r²SCAN+rVV10 at one k-point, without spin. A cell counts as relaxed if no force is over 0.15 eV/Å. A learned potential proposes how the ions follow a strain or a field, and directions in which it slides are pinned. That can leave one cell's modulus a fifth too high. The moduli are Voigt's averages, an upper bound. Neighbours are counted within 0.4 Å of the sum of their covalent radii but not across four-membered rings, and their means are over the atoms. The mean bond length averages each kind of bond's median. The formation energy is from the elements' crystals and molecules, whose runs had their own cutoff and k-meshes, with no correction. The electrons' responses are plain r²SCAN's. The spectrum is of independent electrons on a finer mesh, with the empty bands raised by HSE06's shift. Tauc's line is fitted where α is 100,000 to 400,000 per cm. The index is at 1550 nm, from that spectrum alone. The index leaves out the defects' absorption, below the Tauc gap or under 0.25 eV in r²SCAN. A nearly gapless cell's index can be a fifth from the others'.", "check_against_measurements": {"summary": "Against measurements on chalcogenide films and glasses, this method's mean error, and its root-mean-square error in a change, were: density 3% low and 4% (32 cases, and 1 with no value); Young's modulus 14% low and 20% (32 cases); index 7% high and 11% (18 cases); dielectric constant κ 4% high and 24% (8 cases, and 2 with no value); Tauc gap 22% low and 29% (27 cases). Over amorphous materials of all sorts, they were 1% high and 2% for 50 bond lengths, and 1% high and 13% for 53 coordination numbers. Between like materials the Tauc gap did no better than predicting no change. There were too few cases to judge dielectric constant κ. No formation energy or thermal conductivity was compared.", "properties": {"density": {"bar": "met", "least_change_taken_as_resolved": "10%"}, "Young's modulus": {"bar": "missed, with an error in a change of 20%, against a bar of 13% and 44% for predicting no change", "least_change_taken_as_resolved": "22%"}, "refractive index": {"bar": "missed, with an error in a change of 11%, against a bar of 3.5% and 22% for predicting no change", "least_change_taken_as_resolved": "13%"}, "mean bond length": {"bar": "missed, with an error in a change of 2.7% among films, against a bar of 2% and 22% for predicting no change", "least_change_taken_as_resolved": "4%"}, "mean coordination number": {"bar": "missed, with an error in a change of 13% (15% among films), against a bar of 10% and 69% for predicting no change", "least_change_taken_as_resolved": "17%"}}, "failed": {"Tauc gap, between like materials": "an error in a change of 29%, against a bar of 9% and 24% for predicting no change"}}, "atoms_in_the_cell": {"As": 28, "Ge": 38, "Se": 34}, "density_g_per_cm3": 4.904, "youngs_modulus_gpa": 35.536, "mean_coordination": 3.06, "mean_bond_length_angstrom": 2.48, "formation_energy_ev_per_atom": -0.051, "refractive_index": 4.129, "tauc_gap_ev": 0.645, "bulk_modulus_gpa": 25.872, "shear_modulus_gpa": 13.979, "hse06_gap_between_levels_at_gamma_ev": 0.864, "failures": ["It gave no response to a field. Its Born charges missed their sum rule by over 0.1 e an atom, as a stalled run's can, and it is left out."], "structure_from_the_learned_potential": {"cubic_cell_side_angstrom": 13.674, "positions_angstrom": {"As": [[1.469, 4.504, 0.846], [7.757, 12.283, 2.06], [3.02, 1.834, 1.432], [0.248, 7.227, 3.972], [3.869, 4.843, 7.92], [8.743, 12.405, 8.176], [12.812, 1.51, 2.284], [5.627, 4.565, 9.615], [6.772, 13.069, 11.578], [6.961, 0.836, 2.716], [4.277, 5.821, 0.691], [4.305, 4.187, 11.648], [5.187, 1.325, 9.202], [9.829, 1.312, 5.25], [11.965, 2.639, 5.203], [4.872, 0.112, 1.37], [3.745, 1.798, 11.253], [8.611, 2.344, 1.587], [10.136, 12.44, 2.721], [1.002, 6.435, 13.075], [4.243, 6.177, 3.137], [5.805, 5.587, 6.598], [3.565, 7.927, 10.954], [4.991, 2.137, 5.087], [1.579, 9.908, 6.878], [1.035, 0.186, 1.213], [11.858, 3.605, 7.452], [12.456, 11.921, 9.903]], "Ge": [[9.957, 11.446, 10.216], [12.452, 7.45, 1.612], [5.117, 11.031, 10.905], [5.412, 8.049, 6.585], [10.618, 0.79, 1.354], [3.937, 10.057, 6.186], [5.512, 1.06, 12.859], [5.706, 6.915, 10.324], [7.216, 2.837, 13.249], [5.643, 4.501, 4.392], [1.648, 1.521, 7.854], [8.154, 4.418, 3.701], [7.804, 1.063, 9.857], [7.191, 11.271, 5.028], [6.589, 5.303, 0.08], [3.444, 11.265, 0.539], [12.098, 8.418, 9.151], [12.533, 12.489, 12.293], [1.363, 9.349, 4.461], [9.838, 5.078, 0.423], [12.885, 3.652, 1.109], [1.223, 5.112, 8.918], [3.916, 2.469, 7.313], [2.389, 5.723, 11.107], [8.353, 12.405, 13.31], [13.642, 0.978, 6.046], [4.397, 12.637, 8.953], [11.678, 10.558, 4.645], [9.62, 4.537, 7.019], [8.916, 7.787, 7.672], [5.501, 8.476, 2.782], [12.53, 5.801, 12.131], [0.031, 6.423, 6.439], [10.479, 0.166, 7.299], [10.698, 10.611, 1.161], [1.833, 5.599, 3.086], [4.042, 8.135, 13.363], [2.841, 2.035, 3.921]], "Se": [[0.088, 10.985, 3.395], [10.811, 7.171, 13.025], [9.082, 10.151, 13.164], [8.944, 5.642, 8.953], [5.198, 12.061, 6.556], [0.919, 2.775, 9.728], [12.451, 12.615, 6.601], [13.658, 9.844, 10.18], [12.03, 8.323, 6.76], [3.655, 10.051, 3.776], [9.355, 6.049, 5.213], [6.56, 8.587, 8.679], [7.977, 6.255, 1.886], [11.125, 1.802, 8.892], [8.381, 3.046, 11.23], [11.977, 3.511, 12.552], [9.895, 8.949, 9.879], [0.499, 0.526, 12.564], [7.345, 6.908, 12.073], [1.971, 7.631, 7.453], [9.051, 10.724, 6.479], [12.871, 10.742, 0.186], [2.148, 9.076, 0.737], [10.405, 0.07, 12.68], [1.581, 0.087, 4.513], [10.62, 8.792, 2.713], [12.454, 6.043, 9.743], [8.206, 2.653, 6.447], [2.016, 12.959, 8.594], [3.079, 11.902, 11.856], [5.566, 9.935, 0.129], [1.458, 3.866, 4.683], [11.473, 5.139, 2.403], [6.999, 8.702, 4.85]]}}, "structure_relaxed_by_dft": {"cubic_cell_side_angstrom": 13.669, "positions_angstrom": {"As": [[1.527, 4.366, 0.897], [7.799, 12.218, 2.089], [3.016, 1.76, 1.476], [0.264, 7.201, 3.86], [3.927, 4.905, 7.822], [8.693, 12.529, 8.11], [12.78, 1.449, 2.414], [5.631, 4.569, 9.607], [6.785, 13.059, 11.622], [7.006, 0.798, 2.763], [4.315, 5.858, 0.668], [4.275, 4.135, 11.617], [5.206, 1.301, 9.198], [9.868, 1.424, 5.21], [12.02, 2.733, 5.194], [4.906, 0.062, 1.391], [3.733, 1.726, 11.229], [8.598, 2.342, 1.641], [10.143, 12.453, 2.762], [1.03, 6.299, 13.16], [4.262, 6.142, 3.136], [5.911, 5.557, 6.489], [3.508, 7.893, 10.951], [5.016, 2.075, 5.114], [1.421, 9.809, 6.883], [0.991, 0.087, 1.333], [11.946, 3.697, 7.448], [12.489, 11.992, 9.813]], "Ge": [[9.96, 11.569, 10.142], [12.523, 7.445, 1.559], [5.178, 11.016, 10.932], [5.446, 8.006, 6.476], [10.599, 0.769, 1.335], [3.841, 9.954, 6.299], [5.543, 1.078, 12.896], [5.678, 6.917, 10.309], [7.267, 2.862, 13.241], [5.744, 4.398, 4.298], [1.661, 1.504, 7.925], [8.324, 4.478, 3.693], [7.803, 1.012, 9.88], [7.106, 11.329, 5.005], [6.631, 5.333, 0.074], [3.395, 11.322, 0.527], [12.14, 8.349, 8.979], [12.543, 12.502, 12.223], [1.265, 9.369, 4.442], [9.853, 5.101, 0.467], [12.922, 3.576, 1.245], [1.091, 4.983, 9.019], [3.912, 2.489, 7.329], [2.362, 5.65, 11.11], [8.385, 12.366, 13.314], [13.639, 1.003, 6.097], [4.373, 12.608, 8.965], [11.522, 10.49, 4.493], [9.709, 4.678, 7.046], [8.933, 7.924, 7.742], [5.255, 8.534, 2.745], [12.561, 5.587, 12.209], [13.234, 6.612, 6.239], [10.478, 0.257, 7.25], [10.728, 10.608, 1.164], [1.863, 5.503, 3.118], [4.06, 8.158, 13.358], [2.86, 1.988, 3.971]], "Se": [[0.022, 10.971, 3.315], [10.831, 7.065, 12.938], [9.107, 10.111, 13.167], [9.012, 5.74, 9.005], [5.023, 12.051, 6.561], [0.96, 2.655, 9.89], [12.401, 12.661, 6.516], [13.601, 9.905, 10.146], [12.012, 8.813, 6.362], [3.581, 10.111, 3.879], [9.456, 6.189, 5.222], [6.503, 8.587, 8.653], [8.01, 6.328, 1.854], [11.18, 1.854, 8.874], [8.388, 3.042, 11.176], [12.004, 3.325, 12.728], [9.916, 9.096, 9.875], [0.586, 0.441, 12.638], [7.325, 6.972, 12.053], [1.667, 7.477, 7.377], [8.952, 10.749, 6.463], [12.879, 10.759, 0.142], [2.225, 9.051, 0.861], [10.406, 0.077, 12.644], [1.619, 0.052, 4.605], [10.648, 8.747, 2.69], [12.517, 5.763, 9.889], [8.286, 2.793, 6.455], [1.986, 12.911, 8.623], [3.08, 11.84, 11.79], [5.561, 10.024, 0.151], [1.551, 3.844, 4.799], [11.527, 5.179, 2.454], [6.954, 8.758, 4.691]]}}, "run_times": ["melt and quench on a learned NEP in LAMMPS, and an anneal on PET-MAD-S 1.6, 6 runs (100 atoms): 758 to 913 s each on 4 vCPUs (Intel Xeon).", "r²SCAN+rVV10 relaxation in VASP, 6 runs (100 atoms): 451 to 1,382 s each on 16 vCPUs (AMD EPYC, Intel Xeon).", "r²SCAN response to a field in VASP, 3 runs (100 atoms): 1,201 to 4,491 s each on 16 vCPUs (AMD EPYC, Intel Xeon).", "r²SCAN+rVV10 elastic constants in VASP, 6 runs (100 atoms): 593 to 1,053 s each on 16 vCPUs (AMD EPYC, Intel Xeon).", "HSE06 levels in VASP, 4 runs (100 atoms): 106 to 168 s each on 16 vCPUs (Intel Xeon).", "r²SCAN optical spectrum in VASP, 4 runs (100 atoms): 316 to 831 s each on 16 vCPUs (Intel Xeon).", "r²SCAN+rVV10 force constants in VASP, 2 runs (100 atoms): 390 to 430 s each on 16 vCPUs (Intel Xeon).", "r²SCAN response to a field in VASP, with no result: 100 s on 16 vCPUs (AMD EPYC)."]}